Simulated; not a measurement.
{"what": "the Ti 2p and N 1s XPS lines at a defect", "defect": "interstitial H", "place": "3.3 Å inside the electrode from interface 1", "stack": "monoclinic ZrO₂(010) between TiN(001) electrodes with 5.5 more O per nm²", "model": "The clean cell has 300 atoms and an area of 108 Å², with sides of 10.7 and 10.8 Å. It repeats the electrode and the oxide with no vacuum, so it's a shorted capacitor with two interfaces, whose outer planes of metal are 22.0 Å apart. The electrode is 5 atomic planes of rock-salt TiN(001). It's strained by +3.3% and −2.3% in the plane, to fit the oxide, which has r²SCAN's lattice. The oxide has 6 O atoms beyond its formula for each interface. From interface 1 to 2, its planes of 8 cations have 14, 16, 16, 16, 16, 16, 16 and 14 O atoms before, between and after them. The learned potential PET-MAD annealed its faces from 2200 K, with springs that kept the electrode whole and the layers from mixing. r²SCAN took the lowest of 3 such stacks, tried 14 local disturbances on it (none of the last round lowered it by over 0.06 eV), and relaxed its atoms and period. It is one model, and a real interface has many structures.", "method": "XPS binding energies by ΔSCF in VASP 6.6.1, with plane waves to 420 eV and PAW potentials, in the meta-GGA r²SCAN, the meta-GGA LAK and the GGA PBEsol, each self-consistent. A binding energy is the total energy with one core electron taken from one atom, less the ground state's, with the atoms held. The valence electrons relax about the hole. The hole is spherical and has no spin, and the other core electrons are frozen, so there are no multiplets, spin–orbit splittings, satellites or widths. The structures were relaxed beforehand in our DFT code's r²SCAN. The runs have the one k-point (¼, ¼, 0), 0.2 eV of Gaussian smearing and no spin. The electron goes to the Fermi level, so the cell stays neutral. The hole's periodic images are removed by this study's own model of a Gaussian charge between grounded plates, with the oxide's calculated optical permittivity. The metal's electrons screen the hole, partly on its own atom, whose gain is counted in the bands within about 1 eV of the Fermi level. Holes are made only in the metal and within about 5.5 Å of it, since in so small a cell a further one and its images can pull the oxide's conduction band down to the Fermi level. The defect has the lowest form that a search found near its site, from starts that were built by rule or proposed by learned potentials. It's named as it was built, and its bonds show what it became. Only a few of the added and near atoms have a hole. Most near ones were picked for a bond to an added atom or for the largest change of their potential in our DFT code, so they aren't typical. The Fermi level sets its charge. Its own images are removed by that model too, with the static permittivity and a charge that is fitted to the far atoms' levels. The PAW files are H, N, O, Ti_sv and Zr_sv. Where mixing didn't settle, a run went on by direct minimisation, and any error from FEXCP is that first try's.", "known_errors": "Against measurements, this study's HSE06 values (r²SCAN's at metals) were off on average by 0.32 eV (28.4%) in 55 shifts of atoms at interfaces or defects (with the right sign in 50 of the 51 of 0.3 eV or more), 0.33 eV (12.1%) in 16 shifts between layers (with the right sign in 16 of the 16 of 0.3 eV or more) and 0.42 eV (42% of a typical shift of 1 eV) in 38 lines counted from another element's or from a metal's Fermi level. Our marks are 25% with nine right signs in ten for each of the first two groups, and 0.5 eV for the third. By those, the first misses. Without GeO₂'s values, whose miss led us to change Ge's PAW file, the first group was 0.29 eV (26.6%) off, and the first misses. 49 more measured values have no calculated one. A measured peak's assignment to a bonding is itself often inferred, and some were measured on another shell, as Ga's and Ge's 3d. As a test of the frozen core, HSE06's shifts between gas molecules were set against all-electron ΔSCF in PySCF: Ti 2p was, in one shift, 0.29 eV (7%) too large; N 1s was, on average over 5 shifts, 0.07 eV (2%) off. The oxide's binding energies include this model's interface dipole, and are probably too high: against 18 measurements, such stacks' barriers for electrons in our DFT code's HSE06 were 0.8 eV off on average (25%) with oxidised interfaces and 1.3 eV (42%) with stoichiometric ones, mostly too low. In r²SCAN, in two stacks on Ru, a 4 × 4 mesh of k-points lowered the metal's line by 0.12 to 0.13 eV, which can be most of a metal atom's shift, and six of the oxide's by up to 0.06 eV (6% of a shift of 1 eV). In four stacks, twice the area moved eight of the oxide's lines by −0.07 to +0.12 eV. It raised most those whose hole draws part of an electron into the oxide, as happens where the barrier is low. ", "conventions": "A shift is positive where the binding energy is higher, and counts from a layer's mean line in the clean stack: Ti 2p and N 1s from that of the electrode. A mean line is that of the layer's regular inner atoms, with their mean initial state and the mean screening of up to three of them. In the oxide they are those 3 to 5.5 Å from the metal, which screens them more than it would a thick film, and so unevenly that this zero is uncertain by a few tenths of an eV. A shift's initial-state part is that of the core's Kohn–Sham level in the ground state, and its final-state part is the rest, which comes from how the hole is screened. Each binding energy is calculated as a difference from the same line in a gas, and put on an absolute scale by the measured Ti 2p₃/₂ at 465.4 eV in TiCl₄ (as given in Kahk, Faraday Discuss., 236, 364, 2022) and N 1s at 405.56 eV in NH₃ (as given in Huang, J. Chem. Theory Comput., 20, 7990, 2024). A shift uses no measured value. Bader charges are our DFT code's, in r²SCAN, without the hole. Atoms keep their numbers in the clean stack. A depth counts from the plane that divides two layers, which an interface's own atoms can lie on either side of. Added atoms follow the last. A change is an atom's binding energy with the defect, less its own in the clean stack. Places in Å count from the defect's centre, with z across the layers.", "mean_lines_of_the_clean_stack": [{"line": "Ti 2p", "layer": "electrode", "inner_atoms": 12, "of_which_a_hole_counts_in_the_mean": 1, "shift_eV": "the zero", "Ti 2p₃/₂ binding energy from the Fermi level, eV": {"r²SCAN": 455.04, "LAK": 454.92, "PBEsol": 455.49}, "standard_deviation_of_their_initial_state_shifts_in_PBEsol_eV": 0.02}, {"line": "N 1s", "layer": "electrode", "inner_atoms": 12, "of_which_a_hole_counts_in_the_mean": 1, "shift_eV": "the zero", "N 1s binding energy from the Fermi level, eV": {"r²SCAN": 397.18, "LAK": 397.12, "PBEsol": 397.4}, "standard_deviation_of_their_initial_state_shifts_in_PBEsol_eV": 0.03}], "the_same_atoms_in_the_clean_stack": [{"atom": "Ti57", "place": "4.3 Å into the electrode from the electrode's outer plane at interface 2", "bonds_angstrom": {"N58": 2.103, "N53": 2.112, "N27": 2.121, "N50": 2.147, "N54": 2.155, "N75": 2.177}, "bader_charge": 1.8, "Ti 2p shift, eV": {"r²SCAN": -0.01, "LAK": -0.01, "PBEsol": -0.01}, "parts_of_PBEsol's_shift_eV": {"initial_state": 0.01, "final_state": -0.02}, "Ti 2p₃/₂ binding energy from the Fermi level, eV": {"r²SCAN": 455.03, "LAK": 454.91, "PBEsol": 455.48}}, {"atom": "N58", "place": "4.3 Å into the electrode from the electrode's outer plane at interface 1", "bonds_angstrom": {"Ti43": 2.085, "Ti91": 2.092, "Ti57": 2.103, "Ti63": 2.11, "Ti70": 2.16, "Ti62": 2.165}, "bader_charge": -1.85, "N 1s shift, eV": {"r²SCAN": 0.04, "LAK": 0.04, "PBEsol": 0.04}, "parts_of_PBEsol's_shift_eV": {"initial_state": 0.03, "final_state": 0.01}, "N 1s binding energy from the Fermi level, eV": {"r²SCAN": 397.22, "LAK": 397.15, "PBEsol": 397.44}}], "with_the_defect": [{"place": "3.3 Å into the electrode from the electrode's outer plane at interface 1", "new_bonds_angstrom": {"Ti57–H301": 1.75, "Ti70–H301": 1.76, "Ti87–H301": 1.88, "Ti91–H301": 1.86}, "atoms_with_a_hole": [{"atom": "Ti57", "which": "bonded to the added H", "place": "4.3 Å into the electrode from the electrode's outer plane at interface 1", "bonds_angstrom": {"H301": 1.753, "N53": 2.122, "N27": 2.134, "N50": 2.159, "N58": 2.175, "N54": 2.242, "N75": 2.273}, "bader_charge": 1.76, "Ti 2p shift, eV": {"r²SCAN": -0.01, "LAK": -0.01, "PBEsol": -0.01}, "parts_of_PBEsol's_shift_eV": {"initial_state": -0.02, "final_state": 0.01}, "Ti 2p₃/₂ binding energy from the Fermi level, eV": {"r²SCAN": 455.03, "LAK": 454.9, "PBEsol": 455.48}, "change_eV": {"r²SCAN": 0.0, "LAK": -0.01, "PBEsol": 0.0}, "parts_of_PBEsol's_change_eV": {"initial_state": -0.03, "final_state": 0.03}}, {"atom": "N58", "which": "2.0 Å from the defect's centre", "place": "4.3 Å into the electrode from the electrode's outer plane at interface 2", "bonds_angstrom": {"Ti43": 2.036, "Ti63": 2.047, "Ti62": 2.088, "Ti91": 2.156, "Ti57": 2.175, "Ti70": 2.257}, "bader_charge": -1.77, "N 1s shift, eV": {"r²SCAN": -0.15, "LAK": -0.16, "PBEsol": -0.11}, "parts_of_PBEsol's_shift_eV": {"initial_state": -0.03, "final_state": -0.08}, "N 1s binding energy from the Fermi level, eV": {"r²SCAN": 397.03, "LAK": 396.95, "PBEsol": 397.29}, "change_eV": {"r²SCAN": -0.19, "LAK": -0.2, "PBEsol": -0.15}, "parts_of_PBEsol's_change_eV": {"initial_state": -0.06, "final_state": -0.09}}], "near_atoms_angstrom": {"H301": [0.0, 0.0, 0.0], "Ti57": [1.16, 0.85, -1.0], "Ti70": [-1.16, -0.86, -1.01], "Ti91": [-0.85, 1.24, 1.09], "Ti87": [0.86, -1.26, 1.1], "N54": [0.93, -1.38, -1.07], "N58": [-0.95, 1.39, -1.06], "N88": [-1.23, -0.89, 1.29], "N75": [1.23, 0.92, 1.27], "N59": [-3.25, -0.43, -0.98], "N53": [3.24, 0.45, -1.0], "Ti86": [3.24, 0.48, 1.1], "Ti43": [-0.87, 1.28, -3.09], "N27": [1.18, 0.87, -3.14], "N68": [-1.5, -2.95, -1.02], "Ti92": [-3.25, -0.47, 1.12], "N40": [-1.19, -0.85, -3.15]}, "PBEsol's initial-state changes of the near atoms' lines, with no hole, eV": {"Ti57 2p": -0.03, "Ti70 2p": -0.03, "Ti91 2p": 0.01, "Ti87 2p": -0.02, "N54 1s": -0.05, "N58 1s": -0.06, "N88 1s": 0.02, "N75 1s": 0.0, "N59 1s": -0.02, "N53 1s": -0.01, "Ti86 2p": 0.02, "Ti43 2p": 0.07, "N27 1s": -0.02, "N68 1s": -0.02, "Ti92 2p": 0.02, "N40 1s": -0.02}}], "agreement_of_the_functionals_on_the_changes": {"margin": 0.1, "all methods": {"on_each_atom's_sign": {"agree": 1, "disagree": 0, "too_close_to_tell": 1}, "on_each_pair's_order": {"agree": 1, "disagree": 0}}, "LAK against r²SCAN": {"on_each_atom's_sign": {"agree": 1, "disagree": 0, "too_close_to_tell": 1}, "on_each_pair's_order": {"agree": 1, "disagree": 0}, "mean_difference": -0.01, "mean_absolute_difference_as_percent_of_the_mean_size": null, "mean_absolute_difference_in_changes_between_atoms_as_percent_of_their_mean_size": 0.0}, "PBEsol against r²SCAN": {"on_each_atom's_sign": {"agree": 1, "disagree": 0, "too_close_to_tell": 1}, "on_each_pair's_order": {"agree": 1, "disagree": 0}, "mean_difference": 0.02, "mean_absolute_difference_as_percent_of_the_mean_size": null, "mean_absolute_difference_in_changes_between_atoms_as_percent_of_their_mean_size": 21.1}}, "median minutes for one hole on 32 CPUs, with each functional starting from the last one's orbitals": {"PBEsol": 15.9, "r²SCAN": 9.6, "LAK": 8.2}, "run_times": ["single points of the ground state in VASP, in PBEsol, then r²SCAN, then LAK, 2 runs (300 to 301 atoms): 2,037 to 2,150 s each on 32 vCPUs (AMD EPYC).", "single points with a core hole in VASP, in PBEsol, then r²SCAN, then LAK, 6 runs (300 to 301 atoms): 1,608 to 5,144 s each on 32 vCPUs (AMD EPYC)."]}